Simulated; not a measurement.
{"formula": "C5H4O2N2", "space_group": "P2_1/m", "property": "effective masses", "method": {"name": "r²SCAN+rVV10 without spin–orbit coupling or phonons, as the bare bands' conductivity masses, averaged over each edge's carriers at 300 K", "program": "The DFT code and BoltzTraP2 26.3.1"}, "notes": ["A carrier's mass is the harmonic mean over directions.", "The distance to the next band is the least at one k-point, among the states within 0.1 eV of the edge.", "Coordinates of k are in the reciprocal axes of the conventional cell.", "The remaining notes are on the crystal's structure and ground state.", "In a crystal of molecules, the gap in r²SCAN+rVV10 was typically 35 to 45% narrower than by G₀W₀ in our tests."], "values": {"electron_mass_mₑ": 3.5, "electron_masses_by_direction_mₑ": {"at 3° from c": 2.0, "along b": 3.3, "at 3° from the normal to the bc plane": 23}, "electron_density_of_states_mass_mₑ": 4.8, "effective_density_of_conduction_states_at_300_K_per_cm3": 2.6e+20, "conduction_bottom_at": "zone-boundary point k = (0, 0, 0.5)", "distance_to_the_next_conduction_band_eV": 0.22, "hole_mass_mₑ": 12, "hole_masses_by_direction_mₑ": {"at 11° from the normal to the ab plane": 5.8, "along b": 23, "at 11° from a": 27}, "hole_density_of_states_mass_mₑ": 15, "effective_density_of_valence_states_at_300_K_per_cm3": 1.5e+21, "valence_top_at": "near k = (0.18, 0, 0.41)", "distance_to_the_next_valence_band_eV": 0.0}, "structure": {"cell": {"a": 5.914, "b": 5.963, "c": 7.416, "beta": 111.28}, "sites": [["C", "2e", 0.0889, 0.25, 0.3326], ["C", "2e", 0.6377, 0.25, 0.0702], ["C", "2e", 0.6806, 0.25, 0.2666], ["C", "2e", 0.8055, 0.25, 0.8066], ["C", "2e", 0.8407, 0.25, 0.0178], ["H", "2e", 0.2702, 0.25, 0.4423], ["H", "2e", 0.4552, 0.25, 0.9636], ["H", "2e", 0.5346, 0.25, 0.3217], ["H", "2e", 0.9625, 0.25, 0.621], ["O", "2e", 0.0071, 0.25, 0.771], ["O", "2e", 0.6018, 0.25, 0.683], ["N", "2e", 0.067, 0.25, 0.1482], ["N", "2e", 0.906, 0.25, 0.3976]], "relaxed_in": "r²SCAN+rVV10", "starting_structure": "a measured one from the Crystallography Open Database"}, "ground_state": {"method": "r²SCAN+rVV10", "program": "dft", "energy_above_hull_meV_per_atom": 229, "magnetic_order": "none"}, "notes_on_the_results": {"notes": ["The valence band comes within 0.02 eV of its top at the zone-boundary point k = (0, 0, 0.5) too.", "The remaining notes are on the crystal's structure and ground state.", "Its volume ends 8% smaller and its cell's b ends 6% shorter than in the measured structure from which it began. The calculation leaves out thermal and zero-point expansion."], "on_the_method": {"known_error": "We have no test on crystals of molecules or on bands as narrow as its electrons' and holes', whose masses depend strongly on the functional, and whose real carriers often hop as small polarons."}}, "run_times": {"this_property": ["r²SCAN+rVV10 single point with band energies, 4 runs (26 atoms, 36 k-points): from 7 s to 21 s (both of those: bands at 320 k-points) on 16 vCPUs, summing to 62 s.", "r²SCAN+rVV10 single point with band energies, 2 runs (26 atoms, 36 k-points): 10 s (bands at 1 k-point) and 11 s (bands at 5 k-points) on 4 vCPUs (Intel Xeon).", "BoltzTraP2, band interpolation and Boltzmann transport (26 atoms, 4 bands, 333 irreducible k-points): 4 s on 4 vCPUs (Intel Xeon).", "Together these used 18 vCPU-minutes."]}}